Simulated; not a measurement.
{"formula": "Ca5Mg2Zn2Ga", "space_group": "P4/mbm", "property": "optical response and colour of a metal", "method": {"name": "r²SCAN", "program": "dft", "known_error": "In our tests on 21 metals, its reflectance near 633 nm missed the measured one by 4 percentage points in the median, but by 19 to 28 in copper, TiN and AuAl₂, and in an earlier test by 38 in VN."}, "notes": ["The spectrum is that of independent particles, without local fields or spin–orbit coupling. The free electrons' damping isn't calculated, but taken as 0.1 eV. The transitions between bands are smeared by 0.1 eV, and their lifetimes, which would smooth peaks and dips, are left out.", "A reflectance is a flat surface's at normal incidence, and the colour is that of its mirror reflection in daylight. They and ε are means over polarisations. The film is free-standing and has that mean ε, and the sunlight is AM1.5G. The sphere is far smaller than the wavelength, and a value for a range is a mean over photon energy.", "The lowest plasmon is taken as the first energy at which ε₁ rises through zero with an ε₂ under 2, or under 5 if that zero is sharp. The strongest peak of energy loss can lie far higher. Over 8 eV ε₁ often grazes zero, so the plasmon can be many eV wide, and another zero could have counted. Its energy hasn't been tested against measurement."], "structure": {"cell": {"a": 12.308, "c": 3.745}, "sites": [["Ca", "2c", 0, 0.5, 0.5], ["Ca", "8j", 0.0463, 0.1971, 0.5], ["Mg", "4g", 0.188, 0.688, 0], ["Zn", "4g", 0.3602, 0.8602, 0], ["Ga", "2a", 0, 0, 0]], "relaxed_in": "r²SCAN", "starting_structure": "a calculated one from the Alexandria database"}, "values": {"unscreened_plasma_energy_of_free_electrons_eV": 3.59, "least_unscreened_plasma_energy_over_polarisations_eV": 3.13, "polarisation_of_plasmon_and_onset": "along c", "lowest_plasmon_eV": 10.32, "interband_onset_eV": null, "reflectance_percent": {"450 nm": 60, "550 nm": 60, "633 nm": 65, "650 nm": 67}, "permittivity_at_633_nm": {"ε1": -8.5, "ε2": 9.0}, "interband_ε2": {"0.5 eV": 77, "0.75 eV": 41, "1 eV": 29, "1.25 eV": 20, "1.5 eV": 13, "2 eV": 8.8, "3 eV": 5.2, "5 eV": 3.1}, "plasmonic_quality_−ε1/ε2_at_633_nm": 0.95, "colour_CIELAB": {"L*": 82, "a*": 2, "b*": 1, "C*": 2}, "sunlight_absorbed_by_an_opaque_piece_percent": 30, "daylight_through_a_10_nm_film_percent": 41, "width_of_hyperbolic_range_eV": 0.0, "absorption_of_a_small_sphere_in_water_um2_per_um3": {"400 to 700 nm": 32, "700 to 1350 nm": 5.6}, "mean_interband_ε2_from_800_to_2500_nm": 31}, "ground_state": {"method": "r²SCAN", "program": "dft", "energy_above_hull_meV_per_atom": 106, "magnetic_order": "none"}, "notes_on_the_results": {"notes": ["The free electrons' plasma energy is 3.59 eV (3.1 across c and 4.4 along c). The plasmon is given for light polarised along c, where the crystal conducts best. With the transitions between bands, the lowest plasmon lies at 10.32 eV, where that polarisation's ε₁ rises through zero and ε₂, with the free electrons' part, is 0.33.", "For light polarised along c, the ε₂ of the transitions between bands is already over 1 at 0.3 eV, the lowest energy that is looked at, so no onset is given. A clear window, in which it stays under 1 just above the plasmon, is looked for only where the plasmon lies under 5 eV.", "At 633 nm, by axis, ε is −9.9 + 9.2i across c and −5.7 + 8.6i along c. Depending on the polarisation, it reflects 69% across c and 58% along c, a contrast of 11 points.", "The absorption of a small sphere of it in water has no strong, clear peak between 0.5 and 5 eV, but rises to 121 μm² per μm³ by 5 eV. The sphere's plasmon needs ε₁ near −3.5 and a small ε₂."]}, "run_times": {"this_property": ["r²SCAN single point with independent-particle optics (20 atoms, 108 k-points, 315 bands, k·p interpolation between the k-points): 3.8 min on 4 vCPUs (Intel Xeon)."]}}